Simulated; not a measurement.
{"formula": "MgRuZn", "space_group": "Imma", "property": "orbital make-up of the electronic states", "method": {"name": "r²SCAN, with Löwdin's projections of the states", "program": "our DFT code", "known_error": "In our tests on 61 crystals, our DFT code and VASP agreed within 0.05 eV on a centre and 1 point on a share nine times in ten, but another choice of orbitals often changes a share by 10 to 60% of itself, and typically moves a centre by 0.1 eV, or by 0.3 for an early metal's d and 0.7 for a metal's p."}, "notes": ["Our DFT code projects the states on free atoms' orbitals, made orthogonal by Löwdin's method, and our own script averages over energy, so counts and shares are approximate.", "A shell's centre is the mean energy of the middle 80% of its filled states, over all its element's atoms, and its marks are the means around their 10% and 90% points. Its count includes its share of the bonds, so a formally empty shell has one too.", "In our tests against measurement (in arXiv:1505.05245 and arXiv:2007.11150), r²SCAN put the d states of Zn and Cd 1.6 to 3.2 eV too high.", "Energies are from the Fermi level, and states are counted down to −12 eV, or −17 for Zn 3d. A shell may have gaps between its marks, so its centre is a mean and needn't be a level. Weight in a distant band can pull a mark far out, and the centre too.", "Densities of states are of both spins, and are converged to about 5%, except beside narrow peaks and in dips. Those at the Fermi level are averaged over about 0.1 eV, so beside a steep edge they take in its tail."], "caution": "Some of these results are doubtful; see the notes after them.", "structure": {"cell": {"a": 5.05, "b": 5.042, "c": 7.392}, "sites": [["Mg", "4e", 0, 0.25, 0.6339], ["Ru", "4a", 0, 0, 0], ["Zn", "4c", 0.25, 0.25, 0.25]], "relaxed_in": "r²SCAN", "starting_structure": "a calculated one from the Alexandria database"}, "values": {"filled_shells": {"Ru 4d": {"electrons_per_atom": 7.8, "centre_eV": -2.44, "lower_mark_eV": -4.6, "upper_mark_eV": -0.9}, "Zn 3d": {"electrons_per_atom": 10.0, "centre_eV": -7.5, "lower_mark_eV": -7.9, "upper_mark_eV": -7.0}}, "states_at_the_fermi_level_per_eV_per_atom": 0.43, "mean_states_per_eV_per_atom_in_ranges_from_the_fermi_level": {"−1.5 to 0 eV": 0.61, "−0.3 to 0 eV": 0.44, "0 to 0.3 eV": 0.49, "0 to 1.5 eV": 0.56}, "shares_at_the_fermi_level_percent": {"Ru 4d": 58, "Zn 3d": 1, "the rest": 41}, "states_at_the_fermi_level_per_eV_per_atom_of_its_element": {"Ru 4d": 0.76, "Zn 3d": 0.016}}, "ground_state": {"method": "r²SCAN", "program": "our DFT code", "energy_above_hull_meV_per_atom": 55, "magnetic_order": "none"}, "notes_on_the_results": {"notes": ["Within 1.5 eV of the Fermi level the density of states, per eV and atom and averaged over about 0.1 eV, is highest (1.23) at the lower end of that range. Within 1.5 eV of the Fermi level it is lowest (0.34) at +1.25 eV.", "The rest of the states lies in shells that aren't named, such as most elements' outer s, or in no orbital, as between the atoms. At the Fermi level it is so large that the named shells are a poor description. Most metals' empty p shells aren't projected on, so their neighbours' counts and shares take in part of that weight."]}, "run_times": {"this_property": ["Our DFT code, r²SCAN single point with density of states (6 atoms, 10×10×10 k-mesh, 18×18×18 k-mesh for the density of states): 20 s on 16 vCPUs (AMD EPYC)."]}}